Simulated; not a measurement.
{"formula": "C14H10ClN3S2", "space_group": "P2_1", "property": "effective masses", "method": {"name": "r²SCAN+rVV10 without spin–orbit coupling or phonons, as the bare bands' conductivity masses, averaged over each edge's carriers at 300 K", "program": "The DFT code and BoltzTraP2 26.3.1"}, "notes": ["A carrier's mass is the harmonic mean over directions.", "The distance to the next band is the least at one k-point, among the states within 0.1 eV of the edge.", "Values are capped at 50 mₑ. A heavier mass is only rough, and the interpolation's noise can make it far too light.", "Coordinates of k are in the reciprocal axes of the conventional cell.", "The remaining notes are on the crystal's structure and ground state.", "In a crystal of molecules, the gap in r²SCAN+rVV10 was typically 35 to 45% narrower than by G₀W₀ in our tests."], "values": {"electron_mass_mₑ": 6.2, "electron_masses_by_direction_mₑ": {"along a": 2.2, "along b": "over 50", "normal to the ab plane": "over 50"}, "electron_density_of_states_mass_mₑ": 7.4, "effective_density_of_conduction_states_at_300_K_per_cm3": 5.1e+20, "conduction_bottom_at": "near k = (0.46, 0, 0.04)", "distance_to_the_next_conduction_band_eV": 0.0, "hole_mass_mₑ": 10, "hole_masses_by_direction_mₑ": {"along a": 4.0, "along b": 22, "normal to the ab plane": "over 50"}, "hole_density_of_states_mass_mₑ": 11, "effective_density_of_valence_states_at_300_K_per_cm3": 9.8e+20, "valence_top_at": "near k = (0.41, 0, −0.49)", "distance_to_the_next_valence_band_eV": 0.0}, "structure": {"cell": {"a": 5.589, "b": 9.035, "c": 13.272, "beta": 95.84}, "sites": [["C", "2a", -0.0082, 0, 0.0274], ["C", "2a", 0.0665, 0.5189, 0.0759], ["C", "2a", 0.0502, 0.8811, 0.2433], ["C", "2a", 0.0692, 0.9505, 0.8554], ["C", "2a", 0.1854, 0.9118, 0.0651], ["C", "2a", 0.2542, 0.8961, 0.1768], ["C", "2a", 0.2647, 0.8639, 0.8908], ["C", "2a", 0.2708, 0.6948, 0.6029], ["C", "2a", 0.3152, 0.1619, 0.5688], ["C", "2a", 0.3215, 0.8458, -0.0056], ["C", "2a", 0.3614, 0.5221, 0.398], ["C", "2a", 0.3946, 0.0316, 0.3483], ["C", "2a", 0.4607, 0.6036, 0.578], ["C", "2a", 0.4705, 0.5496, 0.3122], ["H", "2a", -0.0321, 0.7713, 0.2386], ["H", "2a", 0.0282, 0.9649, 0.7744], ["H", "2a", 0.0896, 0.4644, 0.7731], ["H", "2a", 0.1142, 0.556, 0.9202], ["H", "2a", 0.2192, 0.5872, 0.102], ["H", "2a", 0.1802, 0.2254, 0.5235], ["H", "2a", 0.2028, 0.4601, 0.4116], ["H", "2a", 0.3738, 0.8111, 0.8385], ["H", "2a", 0.381, 0.8051, 0.1923], ["H", "2a", 0.419, 0.5091, 0.2367], ["N", "2a", 0.1117, 0.7684, 0.6229], ["N", "2a", 0.3288, 0.1367, 0.6665], ["N", "2a", 0.4979, 0.0936, 0.5255], ["S", "2a", 0.1763, 0.9048, 0.374], ["S", "2a", 0.4189, 0.0645, 0.2213], ["Cl", "2a", 0.4286, 0.238, 0.9658]], "relaxed_in": "r²SCAN+rVV10", "starting_structure": "a measured one from the Crystallography Open Database"}, "ground_state": {"method": "r²SCAN+rVV10", "program": "dft", "energy_above_hull_meV_per_atom": 318, "magnetic_order": "none"}, "notes_on_the_results": {"notes": ["Electrons, whose edge lies at a point near k = (0.46, 0, 0.04): 2.17 mₑ along a, 72 along b and 93 normal to the ab plane, with a harmonic mean of 6.17. Their density-of-states mass, with all bands and valleys, is 7.44 mₑ. At the edge's own wavevector, the next band lies 0.03 eV higher. Among the states within 0.1 eV of the edge, that vertical distance falls to zero.", "The valence band comes within 0.02 eV of its top at a point near k = (0.46, 0, 0.04) too.", "Holes, whose edge lies at a point near k = (0.41, 0, −0.49): 4.04 mₑ along a, 21.6 along b and 590 normal to the ab plane, with a harmonic mean of 10.2. Their band comes within 0.02 eV of that edge at a point near k = (0.46, 0, 0.04), where the gap counts as direct. Their density-of-states mass, with all bands and valleys, is 11.5 mₑ. At the edge's own wavevector, the next band lies 0.05 eV lower. Among the states within 0.1 eV of the edge, that vertical distance falls to zero.", "The remaining notes are on the crystal's structure and ground state.", "Its volume ends 6% smaller than in the measured structure from which it began. The calculation leaves out thermal and zero-point expansion."], "on_the_method": {"known_error": "We have no test on crystals of molecules or on bands as narrow as its electrons' and holes', whose masses depend strongly on the functional, and whose real carriers often hop as small polarons."}}, "run_times": {"this_property": ["r²SCAN+rVV10 single point with band energies, 6 runs (60 atoms, 16 k-points): from 13 s (bands at 1 k-point) to 2.9 min (bands at 320 k-points) on 16 vCPUs (Intel Xeon), summing to 8.6 min.", "BoltzTraP2, band interpolation and Boltzmann transport (60 atoms, 7 bands, 220 irreducible k-points): 3 s on 4 vCPUs (Intel Xeon).", "Together these used 2.3 vCPU-hours."]}}